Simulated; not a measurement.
{"formula": "Ag3AlS3", "space_group": "P2_1/c", "property": "band gap", "method": {"name": "HSE06, without phonons or spin–orbit coupling, but for the values that name the coupling", "program": "dft", "known_error": "In our tests on 80 compounds of Cu or Ag, HSE06 missed the measured gap by 0.35 eV on average, and was usually too narrow."}, "notes": ["Coordinates of k are in the reciprocal axes of the conventional cell."], "structure": {"cell": {"a": 6.446, "b": 6.67, "c": 13.316, "beta": 92.47}, "sites": [["Ag", "4e", 0.0394, 0.1137, 0.1925], ["Ag", "4e", 0.3172, 0.0553, 0.917], ["Ag", "4e", 0.3456, 0.678, 0.7972], ["Al", "4e", 0.145, 0.5952, 0.0791], ["S", "4e", 0.2104, 0.0606, 0.4316], ["S", "4e", 0.2642, 0.068, 0.7191], ["S", "4e", 0.2673, 0.5948, 0.5863]], "relaxed_in": "r²SCAN", "starting_structure": "a calculated one from the Alexandria database"}, "values": {"band_gap_eV": 1.46, "gap_type": "indirect", "valence_top_at": "zone-boundary point k = (0.5, 0, 0)", "conduction_bottom_at": "Γ", "least_direct_gap_eV": 1.8, "least_direct_gap_at": "Γ", "band_gap_with_spin_orbit_eV": 1.45}, "ground_state": {"method": "r²SCAN", "program": "dft", "energy_above_hull_meV_per_atom": 41, "band_gap_eV": 0.87, "magnetic_order": "none"}, "notes_on_the_results": {"notes": ["The gap with spin–orbit coupling is HSE06's, less the 0.01 eV that the coupling takes from the gap in r²SCAN on this structure."]}, "run_times": {"this_property": ["HSE06 single point with band energies (28 atoms, 24 k-points, bands at 3 k-points): 43 s on 32 vCPUs (AMD EPYC).", "r²SCAN+SOC single point with band energies (28 atoms, 24 k-points, with a search for the band edges over many further k-points): 39 s on 16 vCPUs (AMD EPYC).", "Together these used 33 vCPU-minutes.", "Of these, the runs added for a study of the band edges with spin–orbit coupling (methods run: r²SCAN+SOC) used 10 vCPU-minutes.", "A calculation may also rest on runs that weren't added for it."]}}